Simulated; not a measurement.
{"formula": "Cu3B7O13Br", "space_group": "F-43c", "property": "piezoelectric response", "method": {"name": "r²SCAN, from the Berry phases and stresses of strained cells, the Born charges and the vibrations at Γ, at 0 K, with those charges from Berry phases, and with the electronic permittivity in HSE06, in its magnetic order and averaged over that order's domains", "program": "dft", "known_error": "In our tests of r²SCAN on three crystals like wurtzite, d₃₃ was 2 to 20% from the measured one, and a soft crystal's coefficients, or those whose electrons' and atoms' parts largely cancel, can be much further off; none of those tests was on a magnet."}, "notes": ["Perturbation theory here doesn't take r²SCAN with spin, so the electronic permittivity, on which k² and g rest in part, is HSE06's. In our tests HSE06's electronic permittivity was 5% below the measured one in MnO, and 7 to 25% below PBEsol+U's in four oxides.", "The coefficients are the independent ones of one structural domain, in Voigt's notation, with x along a and y in the plane of a and b. e is for a held strain, and d for a free crystal. Both change sign in the inverted crystal.", "The remaining notes are on the crystal's structure and ground state.", "r²SCAN can choose the wrong magnetic order, or give one to a crystal that really has none."], "caution": "Some of these results are doubtful; see the notes after them.", "structure": {"cell": {"a": 11.952}, "sites": [["Cu", "24c", 0, 0.25, 0.25], ["B", "24d", 0.25, 0, 0], ["B", "32e", 0.081, 0.081, 0.081], ["O", "8a", 0, 0, 0], ["O", "96h", 0.0172, 0.0991, 0.1803], ["Br", "8b", 0.25, 0.25, 0.25]], "relaxed_in": "r²SCAN", "starting_structure": "a measured one from the Crystallography Open Database"}, "values": {"largest_longitudinal_e_C_per_m2": 0.62, "largest_longitudinal_d_pC_per_N": 3.1, "largest_shear_d_pC_per_N": 5.4, "size_of_hydrostatic_d_pC_per_N": 0.0, "largest_longitudinal_g_mV_m_per_N": 9.9, "largest_thickness_coupling_k2_percent": 0.4, "largest_shear_thickness_coupling_k2_percent": 0.9, "largest_clamped_film_e31f_C_per_m2": 0.62, "largest_harvesting_figure_GPa": 1.2, "e_C_per_m2": {"e14": 0.54}, "d_pC_per_N": {"d14": 5.4}, "elastic_constants_GPa": {"C11": 339, "C12": 93.8, "C44": 100}}, "ground_state": {"method": "r²SCAN", "program": "dft", "energy_above_hull_meV_per_atom": 0, "magnetic_order": "antiferromagnetic"}, "notes_on_the_results": {"notes": ["Those differ slightly, which adds to the error of any difference between the runs, and can by itself fail a check.", "The longitudinal e is largest in size along [111], at +0.62 C/m². Of that, +0.13 comes from the electrons with the atoms held, and +0.49 from the atoms' shifts, to which the vibration at 26 cm⁻¹ (71% Cu and 26% Br, by kinetic energy) gives +0.39.", "A plate's most nearly longitudinal thickness vibration has a coupling k² of up to 0.4%, with the plate's normal along [111]. Along it, the stiffness against stretching is 309 GPa. A shear thickness vibration's k² is up to 0.9%, with the normal along [110]. Its motion is along (x, y, z) = (0.00, 0.00, 1.00), with an e of 0.54 C/m² in size and a stiffness at zero field of 100 GPa.", "In a film that its substrate holds in the plane, the transverse coefficient e₃₁,f, which is the charge on its faces for a stretch in the plane, is up to 0.62 C/m² in size, with the film's normal along (x, y, z) = (0.40, 0.40, 0.83). With that normal, e₃₁,f is −0.62 C/m² for a stretch along (x, y, z) = (0.71, −0.71, 0.00), against −0.13 for one across that. Of the −0.62, −0.13 comes from the electrons with the atoms held, and −0.49 from the atoms' shifts, to which the vibration at 26 cm⁻¹ (71% Cu and 26% Br, by kinetic energy) gives −0.38. The harvesting figure e₃₁,f²/ε is up to 1.2 GPa, with the normal along (x, y, z) = (0.40, 0.40, 0.83).", "In size, the largest longitudinal d is 3.1 pC/N, along [111]. The largest voltage coefficient g of a plate with electrodes on its faces, which is d over the free crystal's permittivity, both along its normal, is 9.9 mV m/N, along [111]. The largest shear coefficient of any cut is 5.4 pC/N in size, with the field along [001], and the shear in the plane normal to the field. The crystal isn't polar, so an equal pressure on all sides gives no polarisation.", "A comparison in PBEsol, with a U of 7 eV on Cu, on the crystal relaxed again, gave no result. A vibration at Γ is imaginary, at 48i cm⁻¹, so in PBEsol+U the crystal would distort, unless zero-point motion or heat holds it. The response to a strain is given only at a minimum. That vibration's kinetic energy is 71% Cu and 28% Br. Moving the atoms along the vibration at 48i cm⁻¹ would lower the space group to R3c or Iba2, or further, depending on how its components are combined. That relaxation, and any run in PBEsol with phonons or Berry phases, count in this record's times, but not in its values.", "The remaining notes are on the crystal's structure and ground state.", "Without a U, the gap in r²SCAN of a compound with moments on an open d shell can be several times too narrow."]}, "run_times": {"this_property": ["r²SCAN finite-difference Γ-point phonons with their ground state (48 atoms, 4×4×4 k-mesh, spin-polarised): 65 min on 16 vCPUs (Intel Xeon).", "r²SCAN single point with Berry-phase polarisation, 54 runs (48 atoms, spin-polarised): from 65 s (5×5×5 k-mesh) to 5.9 min (6×6×6 k-mesh) on 16 vCPUs, summing to 2.3 h.", "HSE06 single point (48 atoms, 3×3×3 k-mesh, spin-polarised): 3.6 min on 16 vCPUs (Intel Xeon).", "HSE06 DFPT permittivity and Born charges with their ground state (48 atoms, 3×3×3 k-mesh, further k-points of its own for the field's response, spin-polarised): 11 min on 32 vCPUs (AMD EPYC).", "r²SCAN finite-difference Γ-point phonons with their ground state (48 atoms, 6×6×6 k-mesh, spin-polarised): 11 h on 16 vCPUs (Intel Xeon).", "PBEsol+U single point, 2 runs (48 atoms, 3×3×3 k-mesh, spin-polarised): 36 to 42 s each on 4 vCPUs (AMD EPYC).", "PBEsol+U search for the lowest filling of the orbitals (48 atoms, 2×2×2 k-mesh, spin-polarised, light settings): 52 s on 16 vCPUs (AMD EPYC).", "PBEsol+U relaxation, 2 runs (48 atoms, spin-polarised): 28 s (3×3×3 k-mesh, 6 steps) and 54 s (5×5×5 k-mesh, 2 steps) on 16 vCPUs (AMD EPYC).", "PBEsol+U single point with band energies, 2 runs (48 atoms, 5×5×5 k-mesh, spin-polarised): 57 s (bands at 25 k-points) and 75 s (bands at 43 k-points) on 16 vCPUs (AMD EPYC).", "PBEsol+U DFPT Γ-point phonons, permittivity and Born charges with their ground state (48 atoms, 4×4×4 k-mesh, further k-points of its own for the field's response, spin-polarised): 13 min on 16 vCPUs (Intel Xeon).", "Together these used 236 vCPU-hours."]}}